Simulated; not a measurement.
{"formula": "BaSrZr2O6", "space_group": "P4/mmm", "property": "effective masses", "method": {"name": "r²SCAN without spin–orbit coupling or phonons, as the bare bands' conductivity masses, averaged over each edge's carriers at 300 K", "program": "The DFT code and BoltzTraP2 26.3.1", "known_error": "In our tests against HSE06 with spin–orbit coupling, r²SCAN's mean masses were 8% off for the electrons of 12 semiconductors and 13% off for the holes of nine, which were mostly too light."}, "notes": ["A carrier's mass is the harmonic mean over directions.", "The distance to the next band is the least at one k-point, among the states within 0.1 eV of the edge.", "The remaining notes are on the crystal's structure and ground state.", "The gap in r²SCAN is typically 20 to 30% too narrow, by our tests."], "values": {"electron_mass_mₑ": 0.56, "electron_masses_by_direction_mₑ": {"in the ab plane": 0.57, "along c": 0.54}, "electron_density_of_states_mass_mₑ": 1.5, "effective_density_of_conduction_states_at_300_K_per_cm3": 4.4e+19, "conduction_bottom_at": "Γ", "distance_to_the_next_conduction_band_eV": 0.0, "hole_mass_mₑ": 2.0, "hole_masses_by_direction_mₑ": {"in the ab plane": 2.0, "along c": 2.0}, "hole_density_of_states_mass_mₑ": 6.3, "effective_density_of_valence_states_at_300_K_per_cm3": 4e+20, "valence_top_at": "M", "distance_to_the_next_valence_band_eV": 0.0}, "structure": {"cell": {"a": 4.176, "c": 8.352}, "sites": [["Ba", "1a", 0, 0, 0], ["Sr", "1b", 0, 0, 0.5], ["Zr", "2h", 0.5, 0.5, 0.2534], ["O", "1c", 0.5, 0.5, 0], ["O", "1d", 0.5, 0.5, 0.5], ["O", "4i", 0, 0.5, 0.2567]], "relaxed_in": "r²SCAN", "starting_structure": "a calculated one from the Materials Project"}, "ground_state": {"method": "r²SCAN", "program": "dft", "energy_above_hull_meV_per_atom": 25, "magnetic_order": "none"}, "notes_on_the_results": {"notes": ["Three bands meet at the conduction bottom, to within 5 meV.", "Three bands meet at the valence top, to within 5 meV."]}, "run_times": {"this_property": ["r²SCAN single point with band energies (10 atoms, 64 k-points, bands at 50 k-points): 11 s on 4 vCPUs (AMD EPYC).", "r²SCAN single point with band energies, 5 runs (10 atoms, 64 k-points): from 7 s (bands at 182 k-points) to 14 s (bands at 320 k-points) on 16 vCPUs, summing to 49 s.", "BoltzTraP2, band interpolation and Boltzmann transport (10 atoms, 9 bands, 687 irreducible k-points): 43 s on 4 vCPUs (AMD EPYC).", "Together these used 17 vCPU-minutes."]}}